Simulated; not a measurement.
{"formula": "C6H4Cl2CuN2", "space_group": "P2_1/c", "property": "electric field gradients and quadrupole couplings", "method": {"name": "r²SCAN+rVV10", "program": "dft", "known_error": "In our tests on 74 crystals, none a known magnet or with a U, 83 quadrupole couplings lay typically 10% from the measured ones, but small ones can be far off, and in four salts with nearly degenerate d orbitals Fe's Mössbauer splittings were mostly 1.6 to 3 times too large."}, "notes": ["The gradients are for atoms at rest. Vzz is the tensor's principal value of largest size. A coupling is the size of eQVzz/h, for the isotope's tabulated quadrupole moment Q (Stone, IAEA, INDC(NDS)-0833, 2021). A site's number counts its element's sites in the structure's order.", "The gradients are those of the magnetic state, whose order, uneven filling of the orbitals or slight distortion can give a site a gradient or an asymmetry that the structure's symmetry forbids. Where it makes a site's atoms differ, the largest is given. An NQR line leaves out the hyperfine field of that order, which would split it.", "Our tests had no ²H, and no ¹⁴N in a molecule. Where water or a CH₃, NH₃ or NH₄ group turns, a measured coupling is an average, and can be far smaller.", "The remaining notes are on the crystal's structure and ground state.", "r²SCAN binds monovalent Cu in halides too weakly against divalent Cu and the metal, by 0.3 to 0.5 eV for each Cu atom in our tests against measurement. So it makes the real CuCl, CuBr and CuI unstable, and halides with less Cu too stable.", "Without a U, the gap in r²SCAN+rVV10 of a compound with moments on an open d shell can be several times too narrow.", "r²SCAN+rVV10 can choose the wrong magnetic order, or give one to a crystal that really has none."], "caution": "Some of these results are doubtful; see the notes after them.", "values": {"sites": {"Cu": {"Vzz_1e21_V_per_m2": -13.3, "asymmetry": 0.26, "Vzz_axis": "at 87° to its shortest bond (to N)", "isotope": "63Cu", "quadrupole_coupling_size_MHz": 70.6, "highest_NQR_line_MHz": 35.7}, "C1": {"Vzz_1e21_V_per_m2": -3.46, "asymmetry": 0.05}, "C2": {"Vzz_1e21_V_per_m2": 3.16, "asymmetry": 0.98}, "C3": {"Vzz_1e21_V_per_m2": 3.38, "asymmetry": 0.34}, "C4": {"Vzz_1e21_V_per_m2": -2.56, "asymmetry": 0.7}, "C5": {"Vzz_1e21_V_per_m2": 3.33, "asymmetry": 0.34}, "C6": {"Vzz_1e21_V_per_m2": 2.96, "asymmetry": 0.97}, "N1": {"Vzz_1e21_V_per_m2": -8.42, "asymmetry": 0.06, "isotope": "14N", "quadrupole_coupling_size_MHz": 4.16, "highest_NQR_line_MHz": 3.18}, "N2": {"Vzz_1e21_V_per_m2": -5.62, "asymmetry": 0.23, "isotope": "14N", "quadrupole_coupling_size_MHz": 2.78, "highest_NQR_line_MHz": 2.24}, "H1": {"Vzz_1e21_V_per_m2": 2.73, "asymmetry": 0.08, "isotope": "2H", "quadrupole_coupling_size_MHz": 0.189, "highest_NQR_line_MHz": 0.146}, "H2": {"Vzz_1e21_V_per_m2": 2.79, "asymmetry": 0.07, "isotope": "2H", "quadrupole_coupling_size_MHz": 0.193, "highest_NQR_line_MHz": 0.148}, "H3": {"Vzz_1e21_V_per_m2": 2.75, "asymmetry": 0.08, "isotope": "2H", "quadrupole_coupling_size_MHz": 0.19, "highest_NQR_line_MHz": 0.146}, "H4": {"Vzz_1e21_V_per_m2": 2.79, "asymmetry": 0.08, "isotope": "2H", "quadrupole_coupling_size_MHz": 0.193, "highest_NQR_line_MHz": 0.148}, "Cl1": {"Vzz_1e21_V_per_m2": -10.5, "asymmetry": 0.3, "isotope": "35Cl", "quadrupole_coupling_size_MHz": 20.8, "highest_NQR_line_MHz": 10.5}, "Cl2": {"Vzz_1e21_V_per_m2": 12.4, "asymmetry": 0.67, "isotope": "35Cl", "quadrupole_coupling_size_MHz": 24.5, "highest_NQR_line_MHz": 13.1}}}, "structure": {"cell": {"a": 3.722, "b": 26.957, "c": 8.213, "beta": 108.43}, "sites": [["Cu", "4e", 0.1896, 0.0579, 0.0422], ["C", "4e", 0.2109, 0.6927, 0.8222], ["C", "4e", 0.2858, 0.1492, 0.2377], ["C", "4e", 0.2736, 0.6105, 0.9555], ["C", "4e", 0.3539, 0.6612, 0.968], ["C", "4e", 0.4212, 0.181, 0.376], ["C", "4e", 0.4268, 0.5814, 0.0993], ["N", "4e", 0.1001, 0.7185, 0.7046], ["N", "4e", 0.3588, 0.1004, 0.2505], ["H", "4e", 0.1149, 0.1627, 0.1131], ["H", "4e", 0.0982, 0.5942, 0.837], ["H", "4e", 0.3519, 0.22, 0.3622], ["H", "4e", 0.3775, 0.5418, 0.0959], ["Cl", "4e", 0.0482, 0.0018, 0.8166], ["Cl", "4e", 0.4614, 0.6045, 0.581]], "relaxed_in": "r²SCAN+rVV10", "starting_structure": "a measured one from the Crystallography Open Database"}, "ground_state": {"method": "r²SCAN+rVV10", "program": "dft", "energy_above_hull_meV_per_atom": 283, "magnetic_order": "ferromagnetic", "kind_of_order_is_decided_in_this_method": false}, "notes_on_the_results": {"notes": ["By Löwdin's projections, Cu's d orbitals hold 9.39 electrons, and dxy + dx²−y² − (dxz + dyz)/2 − dz² is −0.53, with z along the axis of Vzz. These counts move charge from anions to cations, so they compare only between sites with like neighbours, and to about 0.03 electron. A positive imbalance makes Vzz more positive, but uneven p orbitals, which aren't counted, often outweigh it.", "Where the asymmetry is near 1, Vzz's sign and axis say little.", "The remaining notes are on the crystal's structure and ground state.", "The magnetic order is undecided, since the lowest states are too close to rank with confidence.", "The gap depends on the order: in r²SCAN+rVV10 and on the same k-points, another state, with opposed spins and no net moment, has a gap that is 0.23 eV wider."]}, "run_times": {"this_property": ["r²SCAN+rVV10 single point with electric field gradients (60 atoms, 60 k-points, spin-polarised): 2.1 min on 16 vCPUs (AMD EPYC).", "r²SCAN+rVV10 single point (60 atoms, 60 k-points, spin-polarised): 2.5 min on 16 vCPUs (AMD EPYC).", "Together these used 74 vCPU-minutes."]}}